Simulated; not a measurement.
{"formula": "Na2FeSnO4", "space_group": "P2/m", "property": "refractive index and optical absorption", "method": {"name": "r²SCAN+U by independent particles, moved to HSE06's gap, without excitons, local fields, phonons or spin–orbit coupling", "program": "dft", "known_error": "We have no test on magnets, and in our tests on 54 other crystals with direct gaps over 1.2 eV, it missed the refractive index measured below the gap by 3% on average."}, "notes": ["In a magnet one shift for all transitions is crude, and those within an ion's own shell, which colour many such crystals, are missing.", "The onsets share the error of HSE06's gap. In our tests on 44 magnetic insulators of 3d metals, HSE06 missed the measured gap, mostly an edge of absorption, by 0.7 eV on average, and was usually too wide.", "The remaining notes are on the crystal's structure and ground state.", "In our tests on oxides, the gap in r²SCAN with a U missed measured ones by 0.5 eV on average, and was about as often too wide as too narrow.", "r²SCAN+U can choose the wrong magnetic order, or give one to a crystal that really has none."], "caution": "The crystal's structure or ground state is in some doubt; see the notes after the results.", "values": {"refractive_index_at_long_wavelengths": 1.89, "electronic_permittivity": 3.57, "refractive_index_at_589_nm": 1.96, "refractive_index_at_589_nm_by_polarisation": {"perpendicular to the ab plane": 1.87, "along b": 1.98, "along a": 2.05}, "birefringence_at_long_wavelengths": 0.11, "birefringence_at_589_nm": 0.178, "abbe_number": null, "onset_of_direct_absorption_at_1_per_μm_eV": 2.14, "onset_above_band_gap_eV": 0.43, "onset_of_direct_absorption_at_10_per_μm_eV": 4.55, "direct_absorption_at_589_nm_per_μm": 0.92, "efficiency_of_an_ideal_solar_cell_0.5_μm_thick_by_direct_absorption_percent": 15.6}, "structure": {"cell": {"a": 5.521, "b": 3.152, "c": 5.683, "beta": 109.61}, "sites": [["Na", "1a", 0, 0, 0], ["Na", "1e", 0.5, 0.5, 0], ["Fe", "1f", 0, 0.5, 0.5], ["Sn", "1g", 0.5, 0, 0.5], ["O", "2m", 0.2479, 0, 0.6967], ["O", "2n", 0.2773, 0.5, 0.2834]], "relaxed_in": "r²SCAN+U (U = 2.5 eV on Fe)", "starting_structure": "a calculated one from the Alexandria database"}, "ground_state": {"method": "r²SCAN+U", "program": "dft", "energy_above_hull_meV_per_atom": 9, "magnetic_order": "antiferromagnetic"}, "notes_on_the_results": {"notes": ["Every transition is moved up by 0.41 eV, which makes the least direct gap 1.78 eV, as in HSE06. The band gap in HSE06 is 1.71 eV, and without phonons nothing is absorbed between the two.", "The transition across r²SCAN+U's least direct gap is forbidden or nearly so: its Kane energy 2|p|²/m is under 0.01 eV. The first transition at that point whose mean Kane energy is 1 eV or more lies 2.23 eV higher.", "Direct absorption that is under 1 per μm, but can still matter in a thick piece, begins at the least direct gap of 1.78 eV.", "Some polarisation reaches 1 per μm at 1.97 eV, and at 4.15 eV all of them do, a spread of 2.18 eV. The first polarisation lies at 4° from a and the last nearly perpendicular to the ab plane, 82° apart.", "Up to 9 eV, the mean ε₂, smoothed by 0.1 eV, has a peak of 3.5 at 8.1 eV.", "Light of 589 nm lies above the direct gap, so the index there is the real part of a complex one, which we haven't tested and which can change fast with the wavelength. The mean index doesn't rise from 656 nm to 486, where it is 1.97 and 1.96, so it has no Abbe number.", "Sunlight (AM1.5G) offers 22.1 mA/cm² above the band gap of 1.71 eV, of which a film 500 nm thick on a mirror, with no reflection at its front, absorbs 12.1 by direct transitions. With only the radiative loss of a perfect absorber with that gap, a film's efficiency would be 15.6%.", "The remaining notes are on the crystal's structure and ground state.", "The lowest calculated mixture of competing phases rests on the fitted energy of Fe, with which that metal's compounds are usually off by 0.1 eV for each of its atoms, and seldom by over 0.3. Alloys and other metal-rich compounds of Fe are left out in r²SCAN+U, and one of them might lower the mixture."]}, "run_times": {"this_property": ["HSE06 single point with band energies, 2 runs (16 atoms, 40 k-points, bands at 4 k-points, spin-polarised): 28 to 51 s each on 16 vCPUs (Intel Xeon).", "PBEsol+U single point, 2 runs (16 atoms, 18 k-points, spin-polarised): 11 to 12 s each on 4 vCPUs (Intel Xeon).", "PBEsol+U search for the lowest filling of the orbitals (16 atoms, 18 k-points, spin-polarised, light settings): 26 s on 4 vCPUs (Intel Xeon).", "r²SCAN+U single point with independent-particle optics (16 atoms, 216 k-points, 108-point k-mesh for the optics, 126 bands, k·p interpolation between the k-points, spin-polarised): 21 s on 16 vCPUs (AMD EPYC).", "r²SCAN+U single point with independent-particle optics (16 atoms, 216 k-points, 1 k-point for the optics, 31 empty bands, spin-polarised): 64 s on 16 vCPUs (Intel Xeon).", "Together these used 47 vCPU-minutes."]}}